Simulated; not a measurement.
{"material": "In₀.₁₈₇₅Al₀.₈₁₂₅N/Al₀.₁₂₅Ga₀.₈₇₅N on GaN(0001)", "family": "junctions of wurtzite nitrides and oxides", "design": {"substrate": "GaN", "face": "0001", "first": "In0.1875Al0.8125N", "second": "Al0.125Ga0.875N"}, "junction": "In₀.₁₈₇₅Al₀.₈₁₂₅N/Al₀.₁₂₅Ga₀.₈₇₅N on GaN(0001)", "substrate": "GaN", "face": "0001", "method": "VASP 6.6.1, with our DFT code for larger cells. Each layer is strained to the substrate's lattice and relaxed in r²SCAN+rVV10. Its band edges are HSE06's, plus the shift that spin–orbit coupling gives the valence edge in r²SCAN. A superlattice of the two, relaxed in r²SCAN, lines them up. An alloy's conduction edge is the centre of its lowest unfolded valley. For the first layer, our DFT code then relaxed the small cell and several random ones of 256 atoms in r²SCAN+rVV10, under the same strain, and calculated their levels in HSE06. The random cells' mean edges take the place of the small cell's. They are lined up with that cell by the mean potential at their atoms. The two programs' energies are matched at the small cell's highest filled and lowest empty levels, and our DFT code's unfolded weights are scaled to match VASP's in the small cell. The superlattice, the spin–orbit shift and the structures that are shown are the small cell's.", "check_against_measurements": {"summary": "Against ten measured wurtzite junctions, all with GaN or ZnO as one side, changes in the barrier for holes were worse than predicting none. That comes from ScAlN on GaN, which missed a second-hand value (Jin et al., 2020, as quoted by Lonergan et al., 2026) by 0.79 eV. Our DFT code gives the same barrier within 0.01, and the cause is unchecked. Scandium was left out of these rules after that was seen. The other nine missed by 0.07 on average, where their measured barriers average only 0.11 and none is over 0.25, so they miss the bar too. Of four barriers for electrons, two came out at about half the measured value, and one at over twice it. Larger barriers are unchecked, and the gaps weren't scored.", "properties": {"barrier for electrons": {"bar": "missed, with only four measured junctions against the six needed, which were 0.18 eV off on barriers that average 0.33", "least_change_taken_as_resolved": "0.35 eV"}, "barrier for holes": {"bar": "missed, with an error in a change of 0.25 eV, or 0.09 without one junction with scandium, where predicting no change has 0.17 and the bar is half of that", "least_change_taken_as_resolved": "0.35 eV"}}, "failed": {"barrier for holes, counting one junction with scandium, which was then left out of the family": "an error in a change of 0.25 eV, against a bar of 0.09 and 0.17 for predicting no change"}}, "limits": "The atoms are at rest and the interfaces abrupt. Each layer is taken as coherent and uniform, whether or not it could be grown so. This method's gaps are mostly too small, by up to about 0.3 eV in cubic III–V compounds, 0.5 in cubic II–VI ones and 0.9 in ZnO, so it can close a narrow gap that is really open. On this polar face the layers' polarisation gives them fields. The barriers are the steps at the interfaces, without those. In the first layer, the small cell lines indium up in a chain, which tends to lift and split its top valence levels. That is why the edges are from larger cells. The splitting and the structures that are shown, the superlattice's too, have the chain, and aren't the random alloy's. The random cells' standard errors are only from the scatter between them, and their edges aren't known to have converged with their size. In the first layer, the highest level of some random cells is a tail state with little of Γ's weight, and their band itself lies lower. The alloy of the second layer has only its small cell. An alloy's small cell can split its top valence bands without any strain, which lifts its valence edge. The small cell also mixes the valleys, so the conduction edge can lie 0.3 eV or more above the cell's lowest level, and is then uncertain by about 0.1. The line-up is the mean over two cuts of the alloy's cell, of which the first is shown. The check against measurements was made without the larger cells, so it doesn't test that step.", "definition": "A barrier is the step in energy that a carrier meets in passing from the first layer into the second, as the mean of the superlattice's two interfaces. For electrons it is the second layer's conduction edge less the first's, and for holes the first layer's valence edge less the second's.", "barriers_eV": {"HSE06": {"electrons": -0.166, "holes": -0.272}, "HSE06 with spin–orbit coupling": {"electrons": -0.166, "holes": -0.275}}, "alignment_as_calculated": "of type I, with both carriers in the second layer, though its smaller barrier is near enough to zero for the method's error to change the type", "fields_along_0001_in_the_superlattices_layers_MV_per_cm": [1.8, -1.3], "first_layer": {"material": "In0.1875Al0.8125N", "cell": "one special quasirandom structure of 32 atoms, and 12 random cells of 256 for its edges", "unstrained_a_by_Vegards_law_A": 3.184, "mean_strain_in_plane_percent": -0.06, "strain_along_growth_axis_percent": 0.4, "mean_tensile_stress_in_plane_GPa": 0.3, "mean_bond_lengths_A": {"Al–N": 1.908, "In–N": 2.101}, "band_gap_eV": {"HSE06": 3.904, "HSE06 with spin–orbit coupling": 3.908}, "standard_errors_of_the_random_cells_mean_eV": {"valence_edge": 0.02, "conduction_edge": 0.005, "gap": 0.024}, "small_cells_HSE06_valleys_above_its_own_conduction_edge_eV": {"Γ": [0.0], "U": [1.66, 1.71, 1.66], "K": [2.11], "M": [2.46, 2.54, 2.46]}, "small_cells_r2SCAN_splitting_of_top_two_valence_bands_by_strain_and_its_low_symmetry_eV": 0.318, "small_cells_own_highest_level_above_the_valence_edge_eV": 0.244, "structure_before_relaxing": {"cell_A": [[6.364, 0.0, 0.0], [-3.182, 5.511, 0.0], [0.0, 0.0, 10.224]], "symbols": ["In", "N", "Al", "N", "Al", "N", "Al", "N", "Al", "N", "Al", "N", "Al", "N", "Al", "N", "In", "N", "Al", "N", "Al", "N", "Al", "N", "Al", "N", "In", "N", "Al", "N", "Al", "N"], "positions_A": [[0.0, 1.837, 1.278], [0.0, 1.837, 3.195], [1.591, 0.919, 3.834], [1.591, 0.919, 0.639], [0.0, 1.837, 6.39], [0.0, 1.837, 8.307], [1.591, 0.919, 8.946], [1.591, 0.919, 5.751], [-1.591, 4.593, 1.278], [-1.591, 4.593, 3.195], [0.0, 3.674, 3.834], [0.0, 3.674, 0.639], [-1.591, 4.593, 6.39], [-1.591, 4.593, 8.307], [0.0, 3.674, 8.946], [0.0, 3.674, 5.751], [3.182, 1.837, 1.278], [3.182, 1.837, 3.195], [4.773, 0.919, 3.834], [4.773, 0.919, 0.639], [3.182, 1.837, 6.39], [3.182, 1.837, 8.307], [4.773, 0.919, 8.946], [4.773, 0.919, 5.751], [1.591, 4.593, 1.278], [1.591, 4.593, 3.195], [3.182, 3.674, 3.834], [3.182, 3.674, 0.639], [1.591, 4.593, 6.39], [1.591, 4.593, 8.307], [3.182, 3.674, 8.946], [3.182, 3.674, 5.751]]}, "structure_after_relaxing": {"cell_A": [[6.364, 0.0, 0.0], [-3.182, 5.511, 0.0], [0.0, 0.0, 10.261]], "symbols": ["In", "N", "Al", "N", "Al", "N", "Al", "N", "Al", "N", "Al", "N", "Al", "N", "Al", "N", "In", "N", "Al", "N", "Al", "N", "Al", "N", "Al", "N", "In", "N", "Al", "N", "Al", "N"], "positions_A": [[-0.0, 1.834, 1.306], [-0.0, 1.836, 3.461], [1.603, 0.891, 3.937], [1.574, 0.777, 0.466], [-0.0, 1.843, 6.389], [-0.0, 1.852, 8.305], [1.583, 0.904, 8.876], [1.594, 0.895, 5.847], [-1.572, 4.61, 1.198], [-1.461, 4.681, 3.131], [0.0, 3.717, 3.866], [0.0, 3.8, 0.558], [-1.576, 4.587, 6.458], [-1.58, 4.581, 8.331], [0.0, 3.685, 8.922], [-0.0, 3.694, 5.791], [3.182, 1.816, 1.251], [3.182, 1.692, 3.383], [4.761, 0.891, 3.937], [4.79, 0.777, 0.466], [3.182, 1.82, 6.452], [3.182, 1.837, 8.354], [4.781, 0.904, 8.876], [4.77, 0.895, 5.847], [1.572, 4.61, 1.198], [1.461, 4.681, 3.131], [3.182, 3.719, 3.877], [3.182, 3.816, 0.589], [1.576, 4.587, 6.458], [1.58, 4.581, 8.331], [3.182, 3.694, 8.915], [3.182, 3.674, 6.004]]}}, "second_layer": {"material": "Al0.125Ga0.875N", "cell": "one special quasirandom structure of 32 atoms", "unstrained_a_by_Vegards_law_A": 3.172, "mean_strain_in_plane_percent": 0.32, "strain_along_growth_axis_percent": -0.09, "mean_tensile_stress_in_plane_GPa": 1.6, "mean_bond_lengths_A": {"Al–N": 1.899, "Ga–N": 1.949}, "band_gap_eV": {"HSE06": 3.467, "HSE06 with spin–orbit coupling": 3.466}, "HSE06_valleys_above_conduction_edge_eV": {"Γ": [0.0], "U": [2.03, 2.03, 2.03], "K": [2.87], "M": [2.89, 2.9, 2.89]}, "r2SCAN_splitting_of_top_two_valence_bands_by_strain_and_the_cells_low_symmetry_eV": 0.006, "structure_before_relaxing": {"cell_A": [[6.364, 0.0, 0.0], [-3.182, 5.511, 0.0], [0.0, 0.0, 10.291]], "symbols": ["Al", "N", "Ga", "N", "Ga", "N", "Ga", "N", "Ga", "N", "Al", "N", "Ga", "N", "Ga", "N", "Ga", "N", "Ga", "N", "Ga", "N", "Ga", "N", "Ga", "N", "Ga", "N", "Ga", "N", "Ga", "N"], "positions_A": [[0.0, 1.837, 1.286], [0.0, 1.837, 3.216], [1.591, 0.919, 3.859], [1.591, 0.919, 0.643], [0.0, 1.837, 6.432], [0.0, 1.837, 8.361], [1.591, 0.919, 9.004], [1.591, 0.919, 5.788], [-1.591, 4.593, 1.286], [-1.591, 4.593, 3.216], [0.0, 3.674, 3.859], [0.0, 3.674, 0.643], [-1.591, 4.593, 6.432], [-1.591, 4.593, 8.361], [0.0, 3.674, 9.004], [0.0, 3.674, 5.788], [3.182, 1.837, 1.286], [3.182, 1.837, 3.216], [4.773, 0.919, 3.859], [4.773, 0.919, 0.643], [3.182, 1.837, 6.432], [3.182, 1.837, 8.361], [4.773, 0.919, 9.004], [4.773, 0.919, 5.788], [1.591, 4.593, 1.286], [1.591, 4.593, 3.216], [3.182, 3.674, 3.859], [3.182, 3.674, 0.643], [1.591, 4.593, 6.432], [1.591, 4.593, 8.361], [3.182, 3.674, 9.004], [3.182, 3.674, 5.788]]}, "structure_after_relaxing": {"cell_A": [[6.364, 0.0, 0.0], [-3.182, 5.511, 0.0], [0.0, 0.0, 10.3]], "symbols": ["Al", "N", "Ga", "N", "Ga", "N", "Ga", "N", "Ga", "N", "Al", "N", "Ga", "N", "Ga", "N", "Ga", "N", "Ga", "N", "Ga", "N", "Ga", "N", "Ga", "N", "Ga", "N", "Ga", "N", "Ga", "N"], "positions_A": [[0.0, 1.84, 1.289], [-0.0, 1.879, 3.19], [1.584, 0.922, 3.846], [1.553, 0.937, 0.676], [0.0, 1.844, 6.422], [-0.0, 1.839, 8.37], [1.587, 0.919, 9.016], [1.589, 0.919, 5.796], [-1.587, 4.592, 1.289], [-1.556, 4.574, 3.244], [-0.0, 3.668, 3.84], [0.0, 3.633, 0.67], [-1.582, 4.589, 6.421], [-1.586, 4.593, 8.376], [-0.0, 3.671, 9.018], [-0.0, 3.671, 5.739], [3.182, 1.836, 1.28], [3.182, 1.838, 3.225], [4.78, 0.922, 3.846], [4.811, 0.937, 0.676], [3.182, 1.835, 6.431], [3.182, 1.834, 8.385], [4.777, 0.919, 9.016], [4.775, 0.919, 5.796], [1.587, 4.592, 1.289], [1.556, 4.574, 3.244], [3.182, 3.676, 3.855], [3.182, 3.677, 0.654], [1.582, 4.589, 6.421], [1.586, 4.593, 8.376], [3.182, 3.676, 9.005], [3.182, 3.674, 5.805]]}}, "superlattice_before_relaxing": {"cell_A": [[6.364, 0.0, 0.0], [-3.182, 5.511, 0.0], [0.0, 0.0, 30.842]], "symbols": ["In", "N", "Al", "N", "Al", "N", "Al", "N", "Al", "N", "Al", "N", "Al", "N", "Al", "N", "In", "N", "Al", "N", "Al", "N", "Al", "N", "Al", "N", "In", "N", "Al", "N", "Al", "N", "In", "N", "Al", "N", "Al", "N", "Al", "N", "In", "N", "Al", "N", "Al", "N", "In", "N", "Al", "N", "Ga", "N", "Ga", "N", "Ga", "N", "Ga", "N", "Al", "N", "Ga", "N", "Ga", "N", "Ga", "N", "Ga", "N", "Ga", "N", "Ga", "N", "Ga", "N", "Ga", "N", "Ga", "N", "Ga", "N", "Al", "N", "Ga", "N", "Ga", "N", "Al", "N", "Ga", "N", "Ga", "N", "Ga", "N", "Ga", "N"], "positions_A": [[-0.0, 1.834, 1.306], [-0.0, 1.836, 3.461], [1.603, 0.891, 3.937], [1.574, 0.777, 0.466], [0.0, 1.843, 6.389], [-0.0, 1.852, 8.305], [1.583, 0.904, 8.876], [1.594, 0.895, 5.847], [-1.572, 4.61, 1.198], [-1.461, 4.681, 3.131], [-0.0, 3.717, 3.866], [0.0, 3.8, 0.558], [-1.576, 4.587, 6.458], [-1.58, 4.581, 8.331], [0.0, 3.685, 8.922], [0.0, 3.694, 5.791], [3.182, 1.816, 1.251], [3.182, 1.692, 3.383], [4.761, 0.891, 3.937], [4.79, 0.777, 0.466], [3.182, 1.82, 6.452], [3.182, 1.837, 8.354], [4.781, 0.904, 8.876], [4.77, 0.895, 5.847], [1.572, 4.61, 1.198], [1.461, 4.681, 3.131], [3.182, 3.719, 3.877], [3.182, 3.816, 0.589], [1.576, 4.587, 6.458], [1.58, 4.581, 8.331], [3.182, 3.694, 8.915], [3.182, 3.674, 6.004], [-0.0, 1.834, 11.567], [-0.0, 1.836, 13.722], [1.603, 0.891, 14.198], [1.574, 0.777, 10.727], [-1.572, 4.61, 11.459], [-1.461, 4.681, 13.392], [-0.0, 3.717, 14.127], [0.0, 3.8, 10.818], [3.182, 1.816, 11.512], [3.182, 1.692, 13.644], [4.761, 0.891, 14.198], [4.79, 0.777, 10.727], [1.572, 4.61, 11.459], [1.461, 4.681, 13.392], [3.182, 3.719, 14.138], [3.182, 3.816, 10.85], [0.0, 1.84, 16.68], [0.0, 1.879, 18.581], [1.584, 0.922, 19.237], [1.553, 0.937, 16.067], [0.0, 1.844, 21.813], [0.0, 1.839, 23.761], [1.587, 0.919, 24.407], [1.589, 0.919, 21.187], [-1.587, 4.592, 16.681], [-1.556, 4.574, 18.636], [0.0, 3.668, 19.231], [0.0, 3.633, 16.061], [-1.582, 4.589, 21.812], [-1.586, 4.593, 23.767], [0.0, 3.671, 24.409], [0.0, 3.671, 21.13], [3.182, 1.836, 16.671], [3.182, 1.838, 18.616], [4.78, 0.922, 19.237], [4.811, 0.937, 16.067], [3.182, 1.835, 21.822], [3.182, 1.834, 23.776], [4.777, 0.919, 24.407], [4.775, 0.919, 21.187], [1.587, 4.592, 16.681], [1.556, 4.574, 18.636], [3.182, 3.676, 19.246], [3.182, 3.677, 16.046], [1.582, 4.589, 21.812], [1.586, 4.593, 23.767], [3.182, 3.676, 24.396], [3.182, 3.674, 21.196], [0.0, 1.84, 26.981], [0.0, 1.879, 28.881], [1.584, 0.922, 29.537], [1.553, 0.937, 26.367], [-1.587, 4.592, 26.981], [-1.556, 4.574, 28.936], [0.0, 3.668, 29.531], [0.0, 3.633, 26.361], [3.182, 1.836, 26.971], [3.182, 1.838, 28.916], [4.78, 0.922, 29.537], [4.811, 0.937, 26.367], [1.587, 4.592, 26.981], [1.556, 4.574, 28.936], [3.182, 3.676, 29.546], [3.182, 3.677, 26.346]]}, "superlattice_after_relaxing": {"cell_A": [[6.364, 0.0, 0.0], [-3.182, 5.511, 0.0], [0.0, 0.0, 30.842]], "symbols": ["In", "N", "Al", "N", "Al", "N", "Al", "N", "Al", "N", "Al", "N", "Al", "N", "Al", "N", "In", "N", "Al", "N", "Al", "N", "Al", "N", "Al", "N", "In", "N", "Al", "N", "Al", "N", "In", "N", "Al", "N", "Al", "N", "Al", "N", "In", "N", "Al", "N", "Al", "N", "In", "N", "Al", "N", "Ga", "N", "Ga", "N", "Ga", "N", "Ga", "N", "Al", "N", "Ga", "N", "Ga", "N", "Ga", "N", "Ga", "N", "Ga", "N", "Ga", "N", "Ga", "N", "Ga", "N", "Ga", "N", "Ga", "N", "Al", "N", "Ga", "N", "Ga", "N", "Al", "N", "Ga", "N", "Ga", "N", "Ga", "N", "Ga", "N"], "positions_A": [[0.0, 1.85, 1.338], [-0.0, 1.838, 3.489], [1.603, 0.893, 3.964], [1.573, 0.779, 0.529], [-0.0, 1.842, 6.404], [-0.0, 1.851, 8.308], [1.585, 0.902, 8.872], [1.592, 0.895, 5.863], [-1.562, 4.612, 1.243], [-1.454, 4.682, 3.163], [-0.0, 3.716, 3.902], [-0.0, 3.809, 0.561], [-1.578, 4.586, 6.469], [-1.58, 4.58, 8.332], [-0.0, 3.686, 8.919], [-0.0, 3.694, 5.812], [3.182, 1.818, 1.297], [3.182, 1.695, 3.42], [4.761, 0.893, 3.964], [4.791, 0.779, 0.529], [3.182, 1.82, 6.46], [3.182, 1.837, 8.352], [4.779, 0.902, 8.872], [4.772, 0.895, 5.863], [1.562, 4.612, 1.243], [1.453, 4.682, 3.163], [3.182, 3.725, 3.895], [3.182, 3.827, 0.681], [1.578, 4.586, 6.469], [1.58, 4.58, 8.332], [3.182, 3.693, 8.915], [3.182, 3.675, 6.014], [-0.0, 1.832, 11.537], [0.0, 1.832, 13.677], [1.597, 0.887, 14.158], [1.577, 0.772, 10.714], [-1.573, 4.607, 11.444], [-1.461, 4.674, 13.367], [-0.0, 3.707, 14.091], [-0.0, 3.8, 10.804], [3.182, 1.813, 11.497], [3.182, 1.687, 13.621], [4.767, 0.887, 14.158], [4.788, 0.772, 10.714], [1.572, 4.607, 11.444], [1.461, 4.674, 13.367], [3.182, 3.715, 14.114], [3.182, 3.814, 10.837], [-0.0, 1.836, 16.644], [0.0, 1.881, 18.562], [1.578, 0.923, 19.245], [1.554, 0.907, 16.055], [0.0, 1.84, 21.819], [0.0, 1.839, 23.761], [1.588, 0.922, 24.397], [1.585, 0.92, 21.19], [-1.565, 4.587, 16.734], [-1.545, 4.571, 18.674], [0.0, 3.658, 19.253], [-0.0, 3.645, 16.006], [-1.584, 4.589, 21.801], [-1.586, 4.598, 23.755], [0.0, 3.675, 24.386], [0.0, 3.663, 21.142], [3.182, 1.798, 16.695], [3.182, 1.819, 18.637], [4.786, 0.923, 19.245], [4.81, 0.907, 16.055], [3.182, 1.832, 21.815], [3.182, 1.834, 23.766], [4.776, 0.922, 24.397], [4.779, 0.92, 21.19], [1.565, 4.587, 16.734], [1.545, 4.571, 18.674], [3.182, 3.666, 19.241], [3.182, 3.671, 16.225], [1.584, 4.589, 21.801], [1.586, 4.598, 23.755], [3.182, 3.678, 24.368], [3.182, 3.67, 21.193], [0.0, 1.854, 26.953], [0.0, 1.903, 28.852], [1.579, 0.917, 29.463], [1.555, 0.945, 26.357], [-1.589, 4.591, 26.941], [-1.559, 4.571, 28.885], [0.0, 3.696, 29.5], [0.0, 3.639, 26.331], [3.182, 1.853, 26.954], [3.182, 1.867, 28.908], [4.786, 0.917, 29.463], [4.809, 0.945, 26.357], [1.589, 4.591, 26.941], [1.559, 4.571, 28.885], [3.182, 3.713, 29.541], [3.182, 3.682, 26.312]]}, "run_times": ["r²SCAN+rVV10 relaxation of the 32-atom cell in our DFT code (32 atoms): 11 s on 16 vCPUs (AMD EPYC).", "HSE06 levels of the 32-atom cell in our DFT code (32 atoms): 21 s on 16 vCPUs (AMD EPYC).", "r²SCAN+rVV10 relaxation of a random cell of 256 atoms in our DFT code, 12 runs (256 atoms): 112 to 418 s each on 32 vCPUs (AMD EPYC, Intel Xeon).", "HSE06 levels of a random cell of 256 atoms in our DFT code, 12 runs (256 atoms): 11 to 21 s each on one H200."]}